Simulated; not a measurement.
{"material": "HfO2 with uncompensated vacancies on 1.56% of the O sites, stress-free", "series": ["HfO2 with n uncompensated anion vacancies, in a cell of 32 formula units, stress-free: the number n changes", "Fluorite oxides with 1 uncompensated anion vacancy, in a cell of 32 formula units, stress-free: the host changes"], "method": "Plane-wave PAW DFT in our DFT code, with static nuclei, in a neutral periodic cell of 32 formula units, Hf32O63. Structures were searched with the learned potential PET-MAD, which also proposed the steps, and relaxed on r²SCAN+rVV10's forces at the k-point (¼, ¼, ¼). Values in r²SCAN, PBEsol and LDA are each relaxed again in that functional, on its own lattice, and HSE06's are single points on the r²SCAN+rVV10 structures. Energies, gaps and charges are taken on four k-points that include Γ, after a search for lower electronic states, which also tries spin in the main method, and in the others if the gap is narrow. A gap is between the last filled and the first empty level there, a defect's included. The smooth cutoff is centred at 570 eV, or 510 eV in HSE06. The cell's edges are free and its angles held, but for the monoclinic phase's own. The polar phase's long axis is a, its polar and spacer layers alternate along b, and its polar axis is c. Space groups are those of the pure oxides. Each phase was tested for a plateau by relaxing its atoms further, towards 0.001 eV/Å, and then its cell if they moved, and any fall of over 0.5 meV per formula unit was kept. Coordinations are Hoppe's effective ones, with their weighted bond lengths. Uncompensated vacancies were put in one at a time, and r²SCAN+rVV10 tried each on every distinct site of each stress-free phase. The search for the tetragonal phase leans against forms in which Hf and Zr lose their eighth bond, and of two searches for a sevenfold phase, one that keeps it whole is preferred to one that half collapses. Two cells' levels are lined up by the mean electrostatic potential at their O atoms. There is no vibrational, surface or interface energy.", "known_errors": ["The checks against measurements give mean differences, for r²SCAN+rVV10 unless another method is named. Our marks were set beforehand. A value's is in brackets, and changes between compositions or stresses have to be within 50% of their size, with 80% going the right way.", "The polar phase's lattice constants, against measured ones of HfO2 with Ce, Y or Zr and of ZrO2: 0.6% off on 16 values (mark 1%). This met our marks.", "The HSE06 gap, against a film of Hf0.5Zr0.5O2: 6% too high on 1 value (mark 10%). This met our marks.", "The tetragonal phase's energy over the monoclinic's at 0 K, against the heats of that change in hot HfO2 and ZrO2: 28% too high on 2 values (mark 30%); the change is 98% off. This missed our marks.", "Whether the dopants with which one lab found a high remanent polarisation (Y, La, Sr, Ba, Nd, Sm and Er) favour polar over monoclinic HfO2, at 6.25%, more than those with a low one (Al, Ga, In, Mg, Co and Ni): 42 of 42 pairs go the right way. This met our marks. The order within either group wasn't tested.", "Which way HfO2's phases move with more Y, Sr, Ba, Mg or Ce, against experiment: 5 of 6 go the right way. This met our marks. The wrong one is Mg's.", "Other dopants weren't checked, nor the effects of vacancies or strain.", "VASP's r²SCAN+rVV10 differs by 6% on 23 energies (of 36 meV per formula unit on average).", "In undoped crystals, on 33 energies (of 47 meV per formula unit on average), the differences from the RPA are 6% for r²SCAN+rVV10, 33% for r²SCAN, 13% for PBEsol, 35% for LDA and 50% for HSE06.", "A doped cell's stress-free phases are searched twice, the second time harder. So a lower form may remain.", "Another quasi-random arrangement of the dopants changed 84 energies between phases by 24% on average, and 28 meV per formula unit at most."], "energy_over_the_polar_phase_meV_per_formula_unit": {"monoclinic (P2₁/c)": {"r²SCAN+rVV10": -38.6, "r²SCAN": -56.0, "PBEsol": -55.1, "LDA": -43.8, "HSE06": -63.6, "methods_agree_on_the_sign": "yes"}, "antipolar orthorhombic (Pbca)": {"r²SCAN+rVV10": -20.1, "r²SCAN": -16.4, "PBEsol": -17.4, "LDA": -19.3, "HSE06": -13.9, "methods_agree_on_the_sign": "yes"}, "tetragonal (P4₂/nmc)": {"r²SCAN+rVV10": 77.7, "r²SCAN": 79.1, "PBEsol": 72.9, "LDA": 65.8, "HSE06": 73.5, "methods_agree_on_the_sign": "yes"}, "non-polar orthorhombic (Pbcn)": {"r²SCAN+rVV10": 83.2, "r²SCAN": 39.0, "PBEsol": 80.5, "LDA": 139.5, "HSE06": 14.1, "methods_agree_on_the_sign": "yes"}}, "lowest_of_these": {"r²SCAN+rVV10": "monoclinic", "r²SCAN": "monoclinic", "PBEsol": "monoclinic", "LDA": "monoclinic", "HSE06": "monoclinic"}, "changes": {"from": "HfO2, stress-free", "the monoclinic (P2₁/c) phase's energy over the polar phase's, in meV per formula unit": {"r²SCAN+rVV10": 5.6, "r²SCAN": 5.7, "PBEsol": 5.7, "LDA": 5.8, "HSE06": 5.7, "methods_agree_on_the_sign": "yes"}, "the antipolar orthorhombic (Pbca) phase's energy over the polar phase's, in meV per formula unit": {"r²SCAN+rVV10": -0.3, "r²SCAN": -0.4, "PBEsol": -0.7, "LDA": -0.7, "HSE06": -0.5, "methods_agree_on_the_sign": "too close to tell"}, "the tetragonal (P4₂/nmc) phase's energy over the polar phase's, in meV per formula unit": {"r²SCAN+rVV10": -3.6, "r²SCAN": -3.6, "PBEsol": -2.4, "LDA": -2.5, "HSE06": -3.7, "methods_agree_on_the_sign": "yes"}, "the non-polar orthorhombic (Pbcn) phase's energy over the polar phase's, in meV per formula unit": {"r²SCAN+rVV10": 17.3, "r²SCAN": 18.6, "PBEsol": 17.9, "LDA": 16.5, "HSE06": 18.2, "methods_agree_on_the_sign": "yes"}, "the polar phase's gap, in eV": {"r²SCAN+rVV10": -2.88, "r²SCAN": -2.9, "PBEsol": -2.65, "LDA": -2.7, "HSE06": -3.38, "methods_agree_on_the_sign": "yes"}, "the polar phase's last filled and first empty levels, in eV": {"HSE06": [3.09, -0.3]}}, "phases": {"polar orthorhombic (Pca2₁)": {"search": "The last vacancy had 2 distinct sites, and r²SCAN+rVV10 refined 2.", "r²SCAN+rVV10": {"a_b_c_A": [5.23, 5.017, 5.035], "volume_per_cation_site_A3": 33.02, "by_element": {"Hf": {"coordination": 6.7, "bond_A": 2.13, "bader_charge_e": 2.69}, "O": {"coordination": 3.4, "bond_A": 2.129, "bader_charge_e": -1.37}}, "mean_anion_shifts_from_fluorite_A": {"tetragonal_along_a": 0.356, "polar_along_c": 0.294, "antipolar_along_c": 0.293}, "rms_shift_from_the_pure_phase_A": 0.04}, "r²SCAN": {"a_b_c_A": [5.244, 5.029, 5.051]}, "PBEsol": {"a_b_c_A": [5.227, 5.017, 5.033]}, "LDA": {"a_b_c_A": [5.181, 4.976, 4.988]}, "gap_eV": {"r²SCAN+rVV10": 2.1, "r²SCAN": 2.08, "PBEsol": 1.73, "LDA": 1.67, "HSE06": 2.76}, "lowest_sites_found": [{"what": "anion vacancy", "bonded_sites": ["Hf", "Hf", "Hf", "Hf"]}]}, "monoclinic (P2₁/c)": {"search": "The last vacancy had 2 distinct sites, and r²SCAN+rVV10 refined 2.", "r²SCAN+rVV10": {"a_b_c_A": [5.248, 5.087, 5.186], "angles_deg": [90.0, 90.0, 99.2], "volume_per_cation_site_A3": 34.17, "by_element": {"Hf": {"coordination": 6.6, "bond_A": 2.124, "bader_charge_e": 2.68}, "O": {"coordination": 3.4, "bond_A": 2.125, "bader_charge_e": -1.36}}}, "r²SCAN": {"a_b_c_A": [5.288, 5.112, 5.182], "angles_deg": [90.0, 90.0, 99.5]}, "PBEsol": {"a_b_c_A": [5.262, 5.094, 5.178], "angles_deg": [90.0, 90.0, 99.6]}, "LDA": {"a_b_c_A": [5.204, 5.045, 5.144], "angles_deg": [90.0, 90.0, 99.5]}, "gap_eV": {"r²SCAN+rVV10": 1.99, "r²SCAN": 1.99, "PBEsol": 1.56, "LDA": 1.47, "HSE06": 2.67}, "last_filled_and_first_empty_levels'_shifts_from_the_polar_phase_eV": {"HSE06": [-0.06, -0.15]}, "lowest_sites_found": [{"what": "anion vacancy", "bonded_sites": ["Hf", "Hf", "Hf", "Hf"]}]}, "antipolar orthorhombic (Pbca)": {"search": "The last vacancy had 2 distinct sites, and r²SCAN+rVV10 refined 2.", "r²SCAN+rVV10": {"a_b_c_A": [5.219, 4.99, 5.038], "volume_per_cation_site_A3": 32.8, "by_element": {"Hf": {"coordination": 6.7, "bond_A": 2.132, "bader_charge_e": 2.69}, "O": {"coordination": 3.5, "bond_A": 2.13, "bader_charge_e": -1.37}}}, "r²SCAN": {"a_b_c_A": [5.229, 5.005, 5.054]}, "PBEsol": {"a_b_c_A": [5.217, 4.989, 5.037]}, "LDA": {"a_b_c_A": [5.176, 4.947, 4.992]}, "gap_eV": {"r²SCAN+rVV10": 2.09, "r²SCAN": 2.08, "PBEsol": 1.68, "LDA": 1.61, "HSE06": 2.76}, "last_filled_and_first_empty_levels'_shifts_from_the_polar_phase_eV": {"HSE06": [-0.02, -0.01]}, "lowest_sites_found": [{"what": "anion vacancy", "bonded_sites": ["Hf", "Hf", "Hf", "Hf"]}]}, "tetragonal (P4₂/nmc)": {"search": "The last vacancy had 1 distinct site, and r²SCAN+rVV10 refined 1.", "r²SCAN+rVV10": {"a_b_c_A": [5.171, 5.044, 5.043], "volume_per_cation_site_A3": 32.88, "by_element": {"Hf": {"coordination": 6.5, "bond_A": 2.139, "bader_charge_e": 2.7}, "O": {"coordination": 3.3, "bond_A": 2.138, "bader_charge_e": -1.37}}, "rms_shift_from_the_pure_phase_A": 0.05, "share_of_Hf_and_Zr_with_eight_bonds_of_those_that_vacancies_allow": 1}, "r²SCAN": {"a_b_c_A": [5.196, 5.055, 5.055]}, "PBEsol": {"a_b_c_A": [5.163, 5.042, 5.042]}, "LDA": {"a_b_c_A": [5.099, 5.0, 5.0]}, "gap_eV": {"r²SCAN+rVV10": 1.96, "r²SCAN": 1.97, "PBEsol": 1.6, "LDA": 1.52, "HSE06": 2.62}, "last_filled_and_first_empty_levels'_shifts_from_the_polar_phase_eV": {"HSE06": [0.14, 0.01]}, "lowest_sites_found": [{"what": "anion vacancy", "bonded_sites": ["Hf", "Hf", "Hf", "Hf"]}]}, "non-polar orthorhombic (Pbcn)": {"search": "The last vacancy had 1 distinct site, and r²SCAN+rVV10 refined 1.", "r²SCAN+rVV10": {"a_b_c_A": [5.691, 4.912, 5.194], "volume_per_cation_site_A3": 36.3, "by_element": {"Hf": {"coordination": 5.8, "bond_A": 2.08, "bader_charge_e": 2.7}, "O": {"coordination": 2.9, "bond_A": 2.08, "bader_charge_e": -1.37}}}, "r²SCAN": {"a_b_c_A": [5.725, 4.911, 5.215]}, "PBEsol": {"a_b_c_A": [5.695, 4.914, 5.191]}, "LDA": {"a_b_c_A": [5.615, 4.896, 5.134]}, "gap_eV": {"r²SCAN+rVV10": 2.17, "r²SCAN": 2.16, "PBEsol": 1.77, "LDA": 1.72, "HSE06": 2.86}, "last_filled_and_first_empty_levels'_shifts_from_the_polar_phase_eV": {"HSE06": [0.07, 0.17]}, "lowest_sites_found": [{"what": "anion vacancy", "bonded_sites": ["Hf", "Hf", "Hf"]}]}}, "r²SCAN+rVV10_structure_of_the_polar_phase": {"cell_A": [[10.46, 0.0, 0.0], [0.0, 10.034, 0.0], [0.0, 0.0, 10.069]], "fractional_positions": {"Hf": "0.0183 0.0087 0.0018; 0.0172 0.0091 0.4983; 0.9822 0.2428 0.2508; 0.9831 0.2410 0.7504; 0.0166 0.5088 0.9991; 0.0163 0.5094 0.5009; 0.9840 0.7416 0.2498; 0.9839 0.7419 0.7506; 0.2349 0.0099 0.2460; 0.2338 0.0082 0.7499; 0.2639 0.2390 0.0018; 0.2669 0.2411 0.4990; 0.2337 0.5084 0.2502; 0.2336 0.5084 0.7500; 0.2667 0.7404 0.9997; 0.2661 0.7421 0.4996; 0.5165 0.0085 0.9999; 0.5158 0.0089 0.4999; 0.4836 0.2410 0.2502; 0.4830 0.2411 0.7509; 0.5161 0.5080 0.9997; 0.5161 0.5091 0.5004; 0.4833 0.7408 0.2498; 0.4841 0.7410 0.7500; 0.7338 0.0086 0.2505; 0.7339 0.0091 0.7499; 0.7667 0.2413 0.9998; 0.7660 0.2411 0.5005; 0.7332 0.5094 0.2503; 0.7337 0.5088 0.7502; 0.7666 0.7411 0.9998; 0.7663 0.7414 0.5003", "O": "0.1187 0.1458 0.3684; 0.1324 0.1462 0.6248; 0.1172 0.1472 0.8812; 0.0668 0.4085 0.1792; 0.1841 0.4114 0.4326; 0.0651 0.4116 0.6829; 0.1847 0.4110 0.9324; 0.1322 0.6454 0.1253; 0.1171 0.6452 0.3749; 0.1327 0.6458 0.6252; 0.1176 0.6448 0.8749; 0.0662 0.9140 0.1833; 0.1841 0.9120 0.4334; 0.0648 0.9124 0.6823; 0.1845 0.9096 0.9303; 0.3820 0.1042 0.1252; 0.3681 0.1045 0.3753; 0.3824 0.1047 0.6253; 0.3667 0.1039 0.8754; 0.3123 0.3352 0.1850; 0.4346 0.3388 0.4321; 0.3156 0.3387 0.6817; 0.4341 0.3368 0.9346; 0.3821 0.6027 0.1251; 0.3671 0.6045 0.3750; 0.3826 0.6051 0.6251; 0.3677 0.6040 0.8749; 0.3156 0.8372 0.1813; 0.4347 0.8384 0.4320; 0.3157 0.8393 0.6822; 0.4349 0.8381 0.9323; 0.6336 0.1447 0.1252; 0.6174 0.1456 0.3752; 0.6323 0.1456 0.6253; 0.6172 0.1451 0.8753; 0.5644 0.4114 0.1827; 0.6846 0.4117 0.4328; 0.5651 0.4114 0.6829; 0.6840 0.4109 0.9321; 0.6324 0.6454 0.1251; 0.6172 0.6456 0.3754; 0.6328 0.6452 0.6252; 0.6175 0.6451 0.8751; 0.5655 0.9113 0.1825; 0.6844 0.9115 0.4320; 0.5655 0.9112 0.6820; 0.6846 0.9112 0.9322; 0.8869 0.1072 0.1250; 0.8672 0.1047 0.3752; 0.8827 0.1045 0.6248; 0.8674 0.1045 0.8751; 0.8142 0.3395 0.1822; 0.9348 0.3387 0.4335; 0.8156 0.3383 0.6826; 0.9335 0.3395 0.9311; 0.8829 0.6045 0.1254; 0.8674 0.6052 0.3751; 0.8826 0.6050 0.6254; 0.8673 0.6044 0.8750; 0.8162 0.8396 0.1818; 0.9343 0.8392 0.4320; 0.8153 0.8385 0.6828; 0.9355 0.8372 0.9337"}}, "run_times": ["one phase's search with PET-MAD, and its r²SCAN+rVV10 relaxations in our DFT code, 5 runs (96 atoms): 79 to 106 s each on 4 vCPUs (AMD EPYC).", "r²SCAN+rVV10 single points in our DFT code with a vacancy on each distinct site, and relaxations with steps from PET-MAD, 5 runs (95 atoms): 185 to 441 s each on 4 vCPUs (AMD EPYC).", "tighter r²SCAN+rVV10 relaxations of the phases in our DFT code, 5 runs (95 atoms): 67 to 528 s each on 8 vCPUs (AMD EPYC, Intel Xeon).", "r²SCAN+rVV10 single points in our DFT code, with a search for lower electronic states and Bader charges (95 atoms): 2,643 s on 8 vCPUs (AMD EPYC).", "the phases, bands and saddle relaxed again in r²SCAN, in our DFT code, with steps from PET-MAD (95 atoms): 3,967 s on 4 vCPUs (AMD EPYC).", "tighter r²SCAN relaxations of the phases in our DFT code (95 atoms): 604 s on 8 vCPUs (Intel Xeon).", "r²SCAN single points in our DFT code, with a search for lower electronic states (95 atoms): 609 s on 8 vCPUs (AMD EPYC).", "the phases, bands and saddle relaxed again in PBEsol, in our DFT code, with steps from PET-MAD (95 atoms): 2,398 s on 4 vCPUs (AMD EPYC).", "tighter PBEsol relaxations of the phases in our DFT code (95 atoms): 214 s on 8 vCPUs (AMD EPYC).", "PBEsol single points in our DFT code, with a search for lower electronic states (95 atoms): 169 s on 8 vCPUs (AMD EPYC).", "the phases, bands and saddle relaxed again in LDA, in our DFT code, with steps from PET-MAD (95 atoms): 2,685 s on 4 vCPUs (AMD EPYC).", "tighter LDA relaxations of the phases in our DFT code (95 atoms): 211 s on 8 vCPUs (Intel Xeon).", "LDA single points in our DFT code, with a search for lower electronic states (95 atoms): 180 s on 8 vCPUs (AMD EPYC).", "HSE06 single points in our DFT code, with a search for lower electronic states (95 atoms): 82 s on one H200.", "r²SCAN+rVV10 single points in our DFT code, with a search for lower electronic states (95 atoms): 155 s on 16 vCPUs (Intel Xeon).", "HSE06 single points in our DFT code, with a search for lower electronic states (95 atoms): 81 s on one H100."]}